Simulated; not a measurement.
{"material": "amorphous Mg₀.₈Al₀.₂O₁.₁ on Si", "family": "amorphous insulators on silicon, germanium and other cubic channels", "design": {"channel": "Si", "host": "Mg", "guest": "Al", "share": 0.2, "nitrogen": 0}, "what": "one periodic stack of amorphous Mg₀.₈Al₀.₂O₁.₁ and Si(001), with two interfaces", "formula": "Al14Mg56O93Si88", "method": "A stack is periodic, with two abrupt interfaces on Si(001), and has no native oxide, interlayer, hydrogen or fixed charge. The insulator has just enough extra anions to take the electrons of the faces' cut bonds. The insulator was melted and quenched between the faces by the learned potential PET-MAD, with every mass set to 25 u, under restraints that keep the channel whole, its back bonds free of anions, the anions apart and the film unpolarised. Then r²SCAN relaxed it for up to about eight steps at one k-point, with the channel's inner planes held, and lined up the two sides by the potentials at their atoms. The insulator's edges are medians over 6 cells of the glass alone, which PET-MAD quenched and r²SCAN relaxed. They are from PBE0 with 1/ε∞ of exact exchange, in one snapshot of PET-MAD's zero-point and 300 K vibrations. The channel's edges are HSE06's at r²SCAN's lattice, with the valence edge raised as spin–orbit coupling raises r²SCAN's. The code is our DFT code, but for the channel's lattice and spin–orbit shift and the glass's ε∞, which are VASP's.", "check_against_measurements": {"summary": "This method failed its check, against internal photoemission from one group on 12 channels and photoemission from seven groups on silicon. Between channels, a change in the insulator's conduction edge over the channel's valence edge was 0.68 eV off (root mean square), where 0.5 was allowed and predicting no change gives 0.70. A change of insulator was 0.69 eV off for electrons, against 0.64, and 0.87 for holes, against 0.92. Without silica, both were about twice as far off as predicting no change. Against internal photoemission, the conduction edges of insulators other than silica lay 0.5 eV too low on silicon, on average, and 0.5 eV too high on germanium. Barriers for holes were 0.7 eV too high on average, and Al₂O₃'s and HfO₂'s on silicon 0.9 to 2.3 eV too high. Nine of the alloy channels weren't compared, SiGe among them. The channel's gap, which the barrier for electrons subtracts, is unchecked, as are the density, the permittivity and the bonds.", "properties": {}}, "caveats": ["The potential feels no long-range field, and it sets where the ions near the interface end up, and so the interface's dipole. Melting eight pairs again in r²SCAN moved their mean barriers by up to 0.7 eV, and the standard errors leave that out.", "A stack has a gap if r²SCAN gives it over 0.3 eV at its one k-point. The others are averaged in, and the mean is unsound if they are the majority.", "By our own rule, a cell is partly crystallised if its cations' strongest Bragg peak is over half a perfect crystal's. Glassy ones have 0.15 to 0.4 of it, and some lie between.", "The hybrid's gaps of these glasses can miss those of real films by about 2 eV either way. Silica's is 9.9 eV against a measured 8.9 (Afanas'ev and Stesmans, 2000)."], "against_photoemission": "This very pair wasn't compared. In the check's MgO on Si, the insulator's conduction edge over the channel's valence edge is 0.80 eV below one group's measured value, and the barrier for holes is 0.31 eV above what follows from that group's gap of the insulator. This design may miss by another amount.", "this_stack": {"electron_barrier_ev": 1.893, "hole_barrier_ev": 3.057, "r2scan_gap_at_one_k_point_ev": 1.205}, "mean_of_all_stacks": {"electron_barrier_ev": 1.665, "hole_barrier_ev": 3.286, "percent_with_a_gap": 90.0}, "partly_crystallised": false, "strongest_bragg_peak_of_the_cations": 0.184, "mean_atom_of_the_channel_faces": {"bonds_to_insulator_anions": 2.0, "bonds_to_insulator_cations": 0.125, "bonds_along_the_face": 0.0, "share_with_under_four_bonds": 0.0}, "largest_force_left_ev_angstrom": 0.056, "quench_ps": 13.8, "structure_from_learned_potential": {"lattice_angstrom": [[10.88, 0.0, 0.0], [0.0, 10.88, 0.0], [0.0, 0.0, 32.026]], "sites_fractional": [["Si", 0.0142, 0.03, 0.4241], ["Si", 0.2498, 0.2243, 0.4252], ["Si", 0.9845, 0.4704, 0.4219], ["Si", 0.2433, 0.7829, 0.4305], ["Si", 0.4866, 0.9527, 0.4276], ["Si", 0.7647, 0.2716, 0.4197], ["Si", 0.5313, 0.534, 0.4304], ["Si", 0.7478, 0.7334, 0.4243], ["Si", 0.1374, 0.3698, 0.3834], ["Si", 0.3894, 0.1134, 0.3852], ["Si", 0.1226, 0.8857, 0.3817], ["Si", 0.368, 0.6309, 0.3904], ["Si", 0.6226, 0.3881, 0.3826], ["Si", 0.8724, 0.128, 0.3803], ["Si", 0.6276, 0.8633, 0.3815], ["Si", 0.8807, 0.6198, 0.3812], ["Si", 0.004, 0.2513, 0.3395], ["Si", 0.2544, 0.0036, 0.3397], ["Si", 0.0023, 0.7521, 0.3403], ["Si", 0.2545, 0.5045, 0.3424], ["Si", 0.5023, 0.2511, 0.3417], ["Si", 0.7476, 0.9983, 0.3401], ["Si", 0.4938, 0.7441, 0.341], ["Si", 0.7505, 0.5019, 0.3386], ["Si", 0.125, 0.125, 0.2972], ["Si", 0.375, 0.375, 0.2972], ["Si", 0.125, 0.625, 0.2972], ["Si", 0.375, 0.875, 0.2972], ["Si", 0.625, 0.125, 0.2972], ["Si", 0.875, 0.375, 0.2972], ["Si", 0.625, 0.625, 0.2972], ["Si", 0.875, 0.875, 0.2972], ["Si", 0.0, 0.0, 0.2548], ["Si", 0.25, 0.25, 0.2548], ["Si", 0.0, 0.5, 0.2548], ["Si", 0.25, 0.75, 0.2548], ["Si", 0.5, 0.0, 0.2548], ["Si", 0.75, 0.25, 0.2548], ["Si", 0.5, 0.5, 0.2548], ["Si", 0.75, 0.75, 0.2548], ["Si", 0.125, 0.375, 0.2123], ["Si", 0.375, 0.125, 0.2123], ["Si", 0.125, 0.875, 0.2123], ["Si", 0.375, 0.625, 0.2123], ["Si", 0.625, 0.375, 0.2123], ["Si", 0.875, 0.125, 0.2123], ["Si", 0.625, 0.875, 0.2123], ["Si", 0.875, 0.625, 0.2123], ["Si", 0.0, 0.25, 0.1699], ["Si", 0.25, 0.0, 0.1699], ["Si", 0.0, 0.75, 0.1699], ["Si", 0.25, 0.5, 0.1699], ["Si", 0.5, 0.25, 0.1699], ["Si", 0.75, 0.0, 0.1699], ["Si", 0.5, 0.75, 0.1699], ["Si", 0.75, 0.5, 0.1699], ["Si", 0.125, 0.125, 0.1274], ["Si", 0.375, 0.375, 0.1274], ["Si", 0.125, 0.625, 0.1274], ["Si", 0.375, 0.875, 0.1274], ["Si", 0.625, 0.125, 0.1274], ["Si", 0.875, 0.375, 0.1274], ["Si", 0.625, 0.625, 0.1274], ["Si", 0.875, 0.875, 0.1274], ["Si", 0.9972, 0.0015, 0.0848], ["Si", 0.2536, 0.2458, 0.0852], ["Si", 0.9995, 0.5004, 0.0843], ["Si", 0.2479, 0.7495, 0.0836], ["Si", 0.4988, 0.9994, 0.0834], ["Si", 0.7511, 0.2508, 0.0834], ["Si", 0.4998, 0.5001, 0.0853], ["Si", 0.7433, 0.7569, 0.0859], ["Si", 0.1254, 0.3682, 0.044], ["Si", 0.3746, 0.12, 0.0397], ["Si", 0.1197, 0.8756, 0.0419], ["Si", 0.3699, 0.6173, 0.0421], ["Si", 0.6265, 0.3797, 0.0418], ["Si", 0.8741, 0.1244, 0.0402], ["Si", 0.6184, 0.874, 0.0395], ["Si", 0.87, 0.6337, 0.0456], ["Si", 0.0266, 0.2269, 0.0001], ["Si", 0.2265, 0.0115, 0.9979], ["Si", 0.9695, 0.7727, 0.0011], ["Si", 0.2636, 0.469, 0.0002], ["Si", 0.4845, 0.2695, 0.0011], ["Si", 0.7626, 0.9838, 0.9983], ["Si", 0.5084, 0.723, 0.9992], ["Si", 0.729, 0.5358, 0.0027], ["O", 0.4637, 0.0263, 0.8924], ["Mg", 0.8803, 0.9034, 0.6049], ["Mg", 0.1164, 0.3767, 0.9148], ["Mg", 0.9718, 0.8333, 0.7951], ["Mg", 0.6392, 0.5901, 0.5197], ["O", 0.8063, 0.7152, 0.9005], ["O", 0.1428, 0.3907, 0.6692], ["Mg", 0.9743, 0.0973, 0.7669], ["O", 0.8281, 0.5662, 0.5249], ["Mg", 0.1007, 0.5502, 0.6433], ["O", 0.2133, 0.878, 0.6], ["O", 0.989, 0.9622, 0.904], ["Mg", 0.4389, 0.3904, 0.5227], ["Mg", 0.382, 0.1067, 0.515], ["O", 0.8737, 0.3694, 0.4376], ["O", 0.281, 0.8631, 0.7904], ["Mg", 0.3207, 0.396, 0.6833], ["O", 0.9915, 0.1791, 0.6947], ["O", 0.0227, 0.7412, 0.5397], ["Mg", 0.5337, 0.1875, 0.8113], ["O", 0.2036, 0.0334, 0.5267], ["O", 0.2077, 0.5108, 0.9555], ["Mg", 0.3931, 0.8591, 0.5893], ["Mg", 0.3881, 0.5605, 0.5907], ["Mg", 0.5768, 0.3887, 0.6088], ["Al", 0.6341, 0.3928, 0.8536], ["O", 0.5212, 0.735, 0.7753], ["Mg", 0.8622, 0.49, 0.7524], ["Mg", 0.1948, 0.7213, 0.5623], ["O", 0.5495, 0.2297, 0.7358], ["Mg", 0.3123, 0.6326, 0.9272], ["Mg", 0.3349, 0.2163, 0.7484], ["O", 0.1358, 0.1918, 0.769], ["O", 0.6388, 0.5591, 0.855], ["O", 0.2371, 0.6451, 0.6164], ["O", 0.7104, 0.9942, 0.871], ["Mg", 0.2069, 0.8621, 0.7338], ["O", 0.8869, 0.9047, 0.6653], ["Mg", 0.1619, 0.257, 0.8291], ["Mg", 0.5054, 0.6628, 0.8303], ["O", 0.3639, 0.7268, 0.546], ["Mg", 0.3822, 0.8762, 0.9144], ["O", 0.2021, 0.1609, 0.6063], ["Mg", 0.922, 0.3821, 0.852], ["Al", 0.5329, 0.3883, 0.7512], ["Mg", 0.3464, 0.153, 0.8722], ["O", 0.4418, 0.9848, 0.6558], ["O", 0.3386, 0.0249, 0.7376], ["Mg", 0.9752, 0.6877, 0.4809], ["O", 0.5025, 0.4874, 0.4765], ["Mg", 0.5847, 0.6473, 0.9092], ["Mg", 0.5881, 0.0711, 0.579], ["Mg", 0.7913, 0.6558, 0.8397], ["Mg", 0.1189, 0.3859, 0.5589], ["Mg", 0.8439, 0.4001, 0.5894], ["O", 0.0228, 0.9018, 0.7407], ["Mg", 0.0791, 0.3195, 0.7256], ["O", 0.9974, 0.5158, 0.5882], ["Mg", 0.4129, 0.6027, 0.7537], ["O", 0.1901, 0.0694, 0.8547], ["O", 0.2941, 0.3976, 0.5613], ["O", 0.6313, 0.7795, 0.5345], ["O", 0.0398, 0.4726, 0.7516], ["Mg", 0.4321, 0.3555, 0.9198], ["O", 0.5311, 0.2699, 0.8723], ["Mg", 0.4559, 0.901, 0.7682], ["O", 0.0812, 0.7084, 0.6732], ["Mg", 0.8192, 0.9099, 0.9119], ["O", 0.3359, 0.2062, 0.682], ["Mg", 0.2376, 0.7363, 0.83], ["O", 0.6003, 0.3599, 0.8004], ["Mg", 0.8535, 0.3628, 0.93], ["Al", 0.3128, 0.0441, 0.6831], ["Al", 0.2085, 0.7827, 0.6504], ["O", 0.7058, 0.2107, 0.4601], ["O", 0.7193, 0.0293, 0.953], ["Mg", 0.2475, 0.0395, 0.7975], ["O", 0.2548, 0.941, 0.9547], ["O", 0.9835, 0.0103, 0.4733], ["O", 0.3675, 0.8653, 0.4468], ["O", 0.3767, 0.3722, 0.9859], ["O", 0.7647, 0.3395, 0.8797], ["O", 0.0189, 0.5201, 0.4681], ["O", 0.8112, 0.6342, 0.7173], ["Mg", 0.3502, 0.2757, 0.6078], ["O", 0.2464, 0.7638, 0.8922], ["Mg", 0.1174, 0.1625, 0.4943], ["O", 0.4535, 0.9803, 0.5519], ["O", 0.348, 0.5952, 0.8132], ["O", 0.1827, 0.9494, 0.6757], ["O", 0.1459, 0.7728, 0.4692], ["O", 0.4449, 0.7471, 0.9539], ["O", 0.6417, 0.6375, 0.4437], ["Mg", 0.898, 0.1638, 0.5569], ["O", 0.695, 0.9426, 0.6085], ["O", 0.792, 0.1191, 0.7692], ["O", 0.9581, 0.0009, 0.819], ["Al", 0.9124, 0.6417, 0.5642], ["O", 0.3397, 0.7699, 0.69], ["O", 0.6192, 0.626, 0.9822], ["O", 0.4195, 0.4321, 0.6364], ["O", 0.7906, 0.7966, 0.7978], ["O", 0.5166, 0.2257, 0.5233], ["O", 0.0736, 0.695, 0.8101], ["O", 0.3694, 0.4053, 0.7427], ["O", 0.1295, 0.123, 0.9882], ["O", 0.2864, 0.2337, 0.4746], ["O", 0.5383, 0.238, 0.9556], ["Mg", 0.6807, 0.7341, 0.7479], ["O", 0.7342, 0.0739, 0.5351], ["Al", 0.7144, 0.2059, 0.733], ["Mg", 0.4645, 0.8377, 0.5117], ["O", 0.782, 0.3526, 0.7208], ["Mg", 0.8937, 0.4036, 0.501], ["Mg", 0.7188, 0.9606, 0.6709], ["Mg", 0.0803, 0.2378, 0.643], ["Al", 0.9063, 0.6145, 0.927], ["Mg", 0.9336, 0.7604, 0.6998], ["O", 0.821, 0.7944, 0.464], ["Mg", 0.6158, 0.1315, 0.9121], ["Mg", 0.8292, 0.2634, 0.6633], ["O", 0.3544, 0.1916, 0.8097], ["Mg", 0.015, 0.0009, 0.6889], ["O", 0.0122, 0.7149, 0.9554], ["O", 0.8869, 0.5176, 0.8131], ["O", 0.7066, 0.1369, 0.6822], ["Mg", 0.311, 0.4622, 0.8513], ["O", 0.2753, 0.314, 0.8903], ["O", 0.5434, 0.4988, 0.5615], ["Mg", 0.7078, 0.5063, 0.6882], ["O", 0.775, 0.3155, 0.539], ["Mg", 0.7668, 0.9845, 0.8107], ["Al", 0.1592, 0.0258, 0.5808], ["O", 0.971, 0.4872, 0.9024], ["O", 0.8642, 0.8737, 0.9854], ["O", 0.4317, 0.5276, 0.8999], ["O", 0.1349, 0.4378, 0.8343], ["O", 0.9274, 0.2532, 0.6112], ["Al", 0.6736, 0.2131, 0.5131], ["O", 0.5588, 0.0012, 0.807], ["O", 0.9972, 0.0033, 0.5713], ["Al", 0.4846, 0.8301, 0.6712], ["O", 0.9935, 0.2934, 0.9568], ["Al", 0.6578, 0.7924, 0.5898], ["O", 0.5261, 0.2122, 0.612], ["Al", 0.5626, 0.9413, 0.8585], ["Mg", 0.5251, 0.1648, 0.6707], ["Mg", 0.7171, 0.9206, 0.5002], ["O", 0.009, 0.2296, 0.8637], ["Al", 0.0526, 0.5383, 0.8015], ["O", 0.7345, 0.4151, 0.6368], ["Al", 0.0285, 0.0663, 0.8643], ["O", 0.5564, 0.9651, 0.4721], ["O", 0.019, 0.2806, 0.5239], ["Mg", 0.0711, 0.9073, 0.5125], ["O", 0.8126, 0.7321, 0.5945], ["O", 0.5229, 0.791, 0.8731], ["Mg", 0.1177, 0.855, 0.9217], ["O", 0.5727, 0.5275, 0.7279], ["O", 0.5228, 0.7625, 0.6214], ["O", 0.6098, 0.8522, 0.7044], ["O", 0.809, 0.5118, 0.9602], ["O", 0.1238, 0.1364, 0.431]]}, "structure_after_r2scan": {"lattice_angstrom": [[10.88, 0.0, 0.0], [0.0, 10.88, 0.0], [0.0, 0.0, 32.026]], "sites_fractional": [["Si", 0.016, 0.0305, 0.424], ["Si", 0.2504, 0.2234, 0.425], ["Si", 0.9818, 0.4706, 0.4214], ["Si", 0.2459, 0.7833, 0.4284], ["Si", 0.4874, 0.9528, 0.4275], ["Si", 0.7644, 0.2705, 0.4186], ["Si", 0.5309, 0.5319, 0.43], ["Si", 0.7479, 0.7302, 0.4238], ["Si", 0.1377, 0.3705, 0.384], ["Si", 0.3897, 0.1128, 0.3851], ["Si", 0.1227, 0.8867, 0.381], ["Si", 0.3687, 0.6296, 0.3903], ["Si", 0.6221, 0.3876, 0.3823], ["Si", 0.8736, 0.1272, 0.3802], ["Si", 0.6291, 0.8639, 0.3817], ["Si", 0.8805, 0.6189, 0.3801], ["Si", 0.0048, 0.2515, 0.3396], ["Si", 0.2546, 0.0039, 0.3393], ["Si", 0.0025, 0.7524, 0.3398], ["Si", 0.2542, 0.504, 0.342], ["Si", 0.502, 0.2508, 0.3413], ["Si", 0.7482, 0.9984, 0.3398], ["Si", 0.4944, 0.7443, 0.341], ["Si", 0.7496, 0.501, 0.338], ["Si", 0.125, 0.125, 0.2972], ["Si", 0.375, 0.375, 0.2972], ["Si", 0.125, 0.625, 0.2972], ["Si", 0.375, 0.875, 0.2972], ["Si", 0.625, 0.125, 0.2972], ["Si", 0.875, 0.375, 0.2972], ["Si", 0.625, 0.625, 0.2972], ["Si", 0.875, 0.875, 0.2972], ["Si", 0.0, 0.0, 0.2548], ["Si", 0.25, 0.25, 0.2548], ["Si", 0.0, 0.5, 0.2548], ["Si", 0.25, 0.75, 0.2548], ["Si", 0.5, 0.0, 0.2548], ["Si", 0.75, 0.25, 0.2548], ["Si", 0.5, 0.5, 0.2548], ["Si", 0.75, 0.75, 0.2548], ["Si", 0.125, 0.375, 0.2123], ["Si", 0.375, 0.125, 0.2123], ["Si", 0.125, 0.875, 0.2123], ["Si", 0.375, 0.625, 0.2123], ["Si", 0.625, 0.375, 0.2123], ["Si", 0.875, 0.125, 0.2123], ["Si", 0.625, 0.875, 0.2123], ["Si", 0.875, 0.625, 0.2123], ["Si", 0.0, 0.25, 0.1699], ["Si", 0.25, 0.0, 0.1699], ["Si", 0.0, 0.75, 0.1699], ["Si", 0.25, 0.5, 0.1699], ["Si", 0.5, 0.25, 0.1699], ["Si", 0.75, 0.0, 0.1699], ["Si", 0.5, 0.75, 0.1699], ["Si", 0.75, 0.5, 0.1699], ["Si", 0.125, 0.125, 0.1274], ["Si", 0.375, 0.375, 0.1274], ["Si", 0.125, 0.625, 0.1274], ["Si", 0.375, 0.875, 0.1274], ["Si", 0.625, 0.125, 0.1274], ["Si", 0.875, 0.375, 0.1274], ["Si", 0.625, 0.625, 0.1274], ["Si", 0.875, 0.875, 0.1274], ["Si", 0.9972, 0.0017, 0.0851], ["Si", 0.253, 0.2459, 0.0852], ["Si", 0.9991, 0.5004, 0.0846], ["Si", 0.2481, 0.7497, 0.0839], ["Si", 0.499, 0.9993, 0.0835], ["Si", 0.7507, 0.2516, 0.0834], ["Si", 0.5007, 0.5, 0.0848], ["Si", 0.7433, 0.7562, 0.0856], ["Si", 0.1231, 0.368, 0.0444], ["Si", 0.375, 0.1209, 0.0398], ["Si", 0.1211, 0.8769, 0.0423], ["Si", 0.3681, 0.6171, 0.0419], ["Si", 0.629, 0.3811, 0.0403], ["Si", 0.8732, 0.1238, 0.0406], ["Si", 0.6166, 0.8727, 0.039], ["Si", 0.8712, 0.6331, 0.0451], ["Si", 0.0248, 0.2264, 0.0004], ["Si", 0.2258, 0.014, 0.9982], ["Si", 0.9713, 0.7748, 0.0018], ["Si", 0.2619, 0.4676, 0.0008], ["Si", 0.4835, 0.2711, 0.001], ["Si", 0.7628, 0.9824, 0.9988], ["Si", 0.5052, 0.7216, 0.9985], ["Si", 0.7307, 0.5395, 0.0006], ["O", 0.4578, 0.0304, 0.8929], ["Mg", 0.8846, 0.9085, 0.6016], ["Mg", 0.1165, 0.3658, 0.9149], ["Mg", 0.9592, 0.8387, 0.7963], ["Mg", 0.6424, 0.5869, 0.5216], ["O", 0.8317, 0.7262, 0.8972], ["O", 0.1446, 0.3894, 0.6683], ["Mg", 0.9654, 0.0919, 0.7673], ["O", 0.8276, 0.5533, 0.5315], ["Mg", 0.1025, 0.5551, 0.6488], ["O", 0.2142, 0.8841, 0.6044], ["O", 0.991, 0.9763, 0.9055], ["Mg", 0.4394, 0.3887, 0.5228], ["Mg", 0.3901, 0.1018, 0.514], ["O", 0.873, 0.3682, 0.4371], ["O", 0.2748, 0.8722, 0.7875], ["Mg", 0.3211, 0.3958, 0.6822], ["O", 0.9918, 0.1788, 0.6912], ["O", 0.0254, 0.7431, 0.5393], ["Mg", 0.533, 0.1992, 0.8129], ["O", 0.2104, 0.0334, 0.5266], ["O", 0.2031, 0.5075, 0.9564], ["Mg", 0.3953, 0.8629, 0.5928], ["Mg", 0.3887, 0.5617, 0.5912], ["Mg", 0.5765, 0.3882, 0.6086], ["Al", 0.6398, 0.4014, 0.8526], ["O", 0.5227, 0.7495, 0.7729], ["Mg", 0.8629, 0.4933, 0.7508], ["Mg", 0.1921, 0.7251, 0.568], ["O", 0.553, 0.2452, 0.7339], ["Mg", 0.2968, 0.6323, 0.9262], ["Mg", 0.3597, 0.2276, 0.7467], ["O", 0.1241, 0.1883, 0.7689], ["O", 0.6355, 0.5682, 0.8561], ["O", 0.2362, 0.6502, 0.6218], ["O", 0.7049, 0.9962, 0.8725], ["Mg", 0.163, 0.8168, 0.7416], ["O", 0.9021, 0.9086, 0.6613], ["Mg", 0.1637, 0.2631, 0.8262], ["Mg", 0.508, 0.6709, 0.8262], ["O", 0.3598, 0.7282, 0.5496], ["Mg", 0.3767, 0.8772, 0.9136], ["O", 0.2001, 0.1659, 0.6046], ["Mg", 0.9387, 0.3989, 0.85], ["Al", 0.5374, 0.4039, 0.7503], ["Mg", 0.3384, 0.1522, 0.8705], ["O", 0.4447, 0.9766, 0.6584], ["O", 0.3647, 0.0466, 0.7411], ["Mg", 0.9852, 0.6964, 0.479], ["O", 0.503, 0.4844, 0.4762], ["Mg", 0.5592, 0.6476, 0.908], ["Mg", 0.592, 0.0734, 0.5778], ["Mg", 0.7901, 0.6607, 0.8405], ["Mg", 0.119, 0.3898, 0.5621], ["Mg", 0.8403, 0.4095, 0.5859], ["O", 0.0011, 0.9115, 0.7418], ["Mg", 0.0776, 0.3125, 0.7241], ["O", 0.0051, 0.5254, 0.5914], ["Mg", 0.4157, 0.6247, 0.7457], ["O", 0.1875, 0.0713, 0.8509], ["O", 0.2947, 0.3985, 0.5617], ["O", 0.6339, 0.7769, 0.5344], ["O", 0.0384, 0.4687, 0.7475], ["Mg", 0.4305, 0.3568, 0.9181], ["O", 0.5412, 0.2777, 0.8727], ["Mg", 0.4497, 0.9108, 0.77], ["O", 0.0995, 0.7116, 0.6867], ["Mg", 0.8234, 0.9151, 0.9109], ["O", 0.3388, 0.2032, 0.6808], ["Mg", 0.241, 0.7434, 0.8277], ["O", 0.5991, 0.3726, 0.7999], ["Mg", 0.8579, 0.3693, 0.9271], ["Al", 0.3221, 0.039, 0.6886], ["Al", 0.2231, 0.7824, 0.658], ["O", 0.7025, 0.2072, 0.458], ["O", 0.7184, 0.0294, 0.9537], ["Mg", 0.2434, 0.0503, 0.7919], ["O", 0.2537, 0.9432, 0.9548], ["O", 0.9821, 0.0026, 0.4723], ["O", 0.3677, 0.866, 0.4448], ["O", 0.3749, 0.3721, 0.986], ["O", 0.7773, 0.3563, 0.8748], ["O", 0.0118, 0.525, 0.4674], ["O", 0.8178, 0.6368, 0.7155], ["Mg", 0.3515, 0.2745, 0.608], ["O", 0.2376, 0.767, 0.8906], ["Mg", 0.1277, 0.1696, 0.4962], ["O", 0.4565, 0.9782, 0.5532], ["O", 0.35, 0.604, 0.8101], ["O", 0.1959, 0.9379, 0.6849], ["O", 0.1507, 0.7736, 0.4676], ["O", 0.4399, 0.7449, 0.9529], ["O", 0.6416, 0.635, 0.4428], ["Mg", 0.9004, 0.1689, 0.5552], ["O", 0.7002, 0.9463, 0.6071], ["O", 0.7856, 0.1241, 0.7691], ["O", 0.9478, 0.0056, 0.8215], ["Al", 0.9176, 0.6437, 0.5652], ["O", 0.3633, 0.7517, 0.6924], ["O", 0.6171, 0.6269, 0.9812], ["O", 0.4213, 0.4323, 0.6362], ["O", 0.7833, 0.7993, 0.7989], ["O", 0.5196, 0.2234, 0.5234], ["O", 0.088, 0.7065, 0.7938], ["O", 0.3756, 0.4163, 0.74], ["O", 0.1307, 0.1263, 0.9876], ["O", 0.2926, 0.2336, 0.4738], ["O", 0.5353, 0.2392, 0.9552], ["Mg", 0.6833, 0.7347, 0.7466], ["O", 0.7368, 0.0716, 0.5334], ["Al", 0.7154, 0.212, 0.7315], ["Mg", 0.4646, 0.8335, 0.5146], ["O", 0.7848, 0.357, 0.7189], ["Mg", 0.8973, 0.4038, 0.5006], ["Mg", 0.7321, 0.9651, 0.6688], ["Mg", 0.0787, 0.2406, 0.6411], ["Al", 0.9169, 0.6196, 0.9261], ["Mg", 0.9309, 0.7672, 0.6987], ["O", 0.8206, 0.7886, 0.464], ["Mg", 0.6116, 0.1293, 0.9134], ["Mg", 0.8294, 0.2684, 0.6609], ["O", 0.352, 0.2095, 0.8092], ["Mg", 0.0266, 0.0025, 0.6888], ["O", 0.0193, 0.7187, 0.9565], ["O", 0.8968, 0.5351, 0.811], ["O", 0.7089, 0.1398, 0.6812], ["Mg", 0.3129, 0.4662, 0.8475], ["O", 0.2751, 0.315, 0.8886], ["O", 0.5425, 0.4972, 0.5613], ["Mg", 0.7117, 0.5131, 0.686], ["O", 0.7779, 0.3113, 0.5363], ["Mg", 0.7573, 0.9913, 0.8115], ["Al", 0.1631, 0.0275, 0.5808], ["O", 0.983, 0.4915, 0.9026], ["O", 0.8654, 0.8739, 0.9856], ["O", 0.4193, 0.5297, 0.899], ["O", 0.1363, 0.4468, 0.8293], ["O", 0.9284, 0.263, 0.6085], ["Al", 0.6753, 0.2099, 0.5114], ["O", 0.5546, 0.0114, 0.8088], ["O", 0.0022, 0.0073, 0.5689], ["Al", 0.5, 0.824, 0.6717], ["O", 0.9881, 0.2926, 0.9574], ["Al", 0.6629, 0.7949, 0.5895], ["O", 0.5282, 0.2113, 0.6117], ["Al", 0.5572, 0.9461, 0.8591], ["Mg", 0.5272, 0.1633, 0.6698], ["Mg", 0.7173, 0.9182, 0.4995], ["O", 0.0179, 0.2412, 0.8658], ["Al", 0.0597, 0.5462, 0.7945], ["O", 0.735, 0.4197, 0.6351], ["Al", 0.0286, 0.0756, 0.8642], ["O", 0.5526, 0.9646, 0.473], ["O", 0.0249, 0.2872, 0.5236], ["Mg", 0.0767, 0.9102, 0.5125], ["O", 0.8177, 0.7365, 0.5943], ["O", 0.5126, 0.7955, 0.8716], ["Mg", 0.1144, 0.8624, 0.9221], ["O", 0.5826, 0.5423, 0.7278], ["O", 0.5307, 0.7614, 0.6208], ["O", 0.6339, 0.8468, 0.7001], ["O", 0.8106, 0.5196, 0.9577], ["O", 0.1234, 0.1382, 0.4327]]}, "definitions": "The barrier for holes is the channel's valence edge less the insulator's, and that for electrons is the insulator's conduction edge less the channel's. By our own rule, the glass's valence edge passes over one filled level for every 20 anions, which in oxides usually puts it 0.2 to 0.7 eV under the highest, and with nitrogen can put it further. Its conduction edge passes over up to as many empty levels that are spread over fewer than ten atoms.", "run_times": ["r²SCAN and HSE06 on the channel's crystal in our DFT code (8 atoms): 26 s on 16 vCPUs (Intel Xeon).", "melt, quench and vibrations of the glass with PET-MAD, 6 runs (126 atoms): 2,616 to 4,400 s each on 4 vCPUs (AMD EPYC).", "r²SCAN relaxation of the glass in our DFT code, 6 runs (126 atoms): 61 to 354 s each on 16 vCPUs (AMD EPYC, Intel Xeon).", "levels of the glass in our DFT code, once with HSE06 and twice with dielectric-dependent PBE0, 6 runs (126 atoms): 252 to 393 s each on 16 vCPUs (AMD EPYC, Intel Xeon).", "melt and quench of the insulator on the channel with PET-MAD, 10 runs (251 atoms): 1,378 to 1,788 s each on 16 vCPUs (AMD EPYC).", "r²SCAN relaxation of the stack in our DFT code, 10 runs (251 atoms): 93 to 229 s each on 16 vCPUs (AMD EPYC, Intel Xeon)."]}